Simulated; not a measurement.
{"formula": "Sc5ZrZn6", "space_group": "Cmmm", "property": "Bader charges", "method": {"name": "r²SCAN, with Bader's analysis of the density", "program": "our DFT code", "known_error": "In our tests on over 100 crystals, our DFT code's and VASP's mean charges of an element differed by 0.01 e in the median, and by about 0.3 e at most, in perchlorates, where our DFT code's match a calculation with all the electrons."}, "notes": ["A Bader charge is not an oxidation state: in a salt it's usually smaller, and in an alloy it also counts how the atoms share the space.", "Our own script averages the atoms' charges, and gives any maximum of the density on a bond between two like atoms of a non-metal or metalloid to those atoms.", "Electrons between the atoms, as in an electride, count as an atom's unless the density has a maximum there.", "The remaining notes are on the crystal's structure and ground state.", "r²SCAN can give a metal moments that are too large, or that the real one lacks, and can choose the wrong order."], "structure": {"cell": {"a": 4.702, "b": 14.131, "c": 6.667}, "sites": [["Sc", "2a", 0, 0, 0], ["Sc", "4i", 0, 0.3335, 0], ["Sc", "4j", 0, 0.3336, 0.5], ["Zr", "2d", 0, 0, 0.5], ["Zn", "4l", 0, 0.5, 0.2467], ["Zn", "8n", 0, 0.1678, 0.2478]], "relaxed_in": "r²SCAN", "starting_structure": "a calculated one from the Alexandria database"}, "values": {"mean_charges_e": {"Sc": 1.44, "Zr": 1.07, "Zn": -1.38}, "mean_basin_volumes_Å3": {"Sc": 12.2, "Zr": 17.9, "Zn": 23.7}}, "ground_state": {"method": "r²SCAN", "program": "our DFT code", "energy_above_hull_meV_per_atom": 9, "magnetic_order": "ferromagnetic"}, "run_times": {"this_property": ["Our DFT code, r²SCAN single point with Bader charges (12 atoms, 384 k-points, spin-polarised): 39 s on 16 vCPUs (AMD EPYC)."]}}